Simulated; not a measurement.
{"formula": "CsK2Au3As2", "space_group": "R-3m", "property": "orbital make-up of the electronic states", "method": {"name": "r²SCAN+rVV10, with Löwdin's projections of the states", "program": "our DFT code", "known_error": "In our tests on 61 crystals, our DFT code and VASP agreed within 0.05 eV on a centre and 1 point on a share nine times in ten, but another choice of orbitals often changes a share by 10 to 60% of itself, and typically moves a centre by 0.1 eV, or by 0.3 for an early metal's d and 0.7 for a metal's p."}, "notes": ["Our DFT code projects the states on free atoms' orbitals, made orthogonal by Löwdin's method, and our own script averages over energy, so counts and shares are approximate.", "A shell's centre is the mean energy of the middle 80% of its filled states, over all its element's atoms, and its marks are the means around their 10% and 90% points. Its count includes its share of the bonds, so a formally empty shell has one too.", "The shares of the highest filled and the lowest empty state are means over any states that are degenerate with them. Those within 0.3 eV can differ, since a flatter band nearby can outweigh that state.", "The empty d shell of Cs isn't projected on, so the other atoms' shares take in part of that weight.", "These states are calculated without spin–orbit coupling, which would split Au 5d and Cs 5p.", "The remaining notes are on the crystal's structure and ground state.", "The gap in r²SCAN+rVV10 is typically 20 to 30% too narrow, by our tests.", "With spin–orbit coupling a gap in r²SCAN+rVV10 is usually too narrow, so it needn't be nearer the real one than the gap without."], "caution": "Some of these results are doubtful; see the notes after them.", "values": {"filled_shells": {"Cs 5p": {"electrons_per_atom": 6.0, "centre_eV": -9.25, "lower_mark_eV": -9.3, "upper_mark_eV": -9.2}, "K 3p": {"electrons_per_atom": 6.0, "centre_eV": -14.56, "lower_mark_eV": -14.7, "upper_mark_eV": -14.5}, "Au 5d": {"electrons_per_atom": 9.7, "centre_eV": -3.73, "lower_mark_eV": -5.0, "upper_mark_eV": -2.3}, "As 4s": {"electrons_per_atom": 1.7, "centre_eV": -10.24, "lower_mark_eV": -11.3, "upper_mark_eV": -4.7}, "As 4p": {"electrons_per_atom": 4.2, "centre_eV": -2.04, "lower_mark_eV": -5.1, "upper_mark_eV": -0.4}}, "shares_within_0.3_eV_of_the_valence_band_top_percent": {"As 4p": 57, "Au 5d": 27, "the rest": 16}, "shares_within_0.3_eV_of_the_conduction_band_bottom_percent": {"As 4p": 8, "Au 5d": 2, "As 4s": 2, "the rest": 88}, "shares_of_the_highest_filled_state_percent": {"Au 5d": 41, "As 4p": 30, "the rest": 28}, "shares_of_the_lowest_empty_state_percent": {"As 4p": 10, "As 4s": 3, "the rest": 87}}, "structure": {"cell": {"a": 6.143, "c": 20.599}, "sites": [["Cs", "3a", 0, 0, 0], ["K", "6c", 0, 0, 0.4154], ["Au", "9d", 0.5, 0, 0.5], ["As", "6c", 0, 0, 0.2528]], "relaxed_in": "r²SCAN+rVV10", "starting_structure": "a calculated one, made by putting other elements into a structure from the Materials Project or the Crystallography Open Database and relaxing it with the learned potential PET-OMat"}, "ground_state": {"method": "r²SCAN+rVV10", "program": "our DFT code", "energy_above_hull_meV_per_atom": 0, "magnetic_order": "none"}, "notes_on_the_results": {"notes": ["Energies are from the valence-band top, and states are counted down to −12 eV, or −17 for Cs 5p, K 3p, As 4s and As 4p. A shell may have gaps between its marks, so its centre is a mean and needn't be a level. Weight in a distant band can pull a mark far out, and the centre too.", "The highest energy at which Cs 5p holds most of the states is −9.09 eV, and the next band begins 3.25 eV above that. The highest energy at which K 3p holds most of the states is −14.44 eV, and the next band begins 2.90 eV above that.", "The rest of the states lies in shells that aren't named, such as most elements' outer s, or in no orbital, as between the atoms. At the conduction-band bottom it is so large that the named shells are a poor description. Most metals' empty p shells aren't projected on, so their neighbours' counts and shares take in part of that weight."]}, "run_times": {"this_property": ["Our DFT code, r²SCAN+rVV10 single point with density of states (8 atoms, 5×5×5 k-mesh, 11×11×11 k-mesh for the density of states): 12 s on 16 vCPUs (AMD EPYC)."]}}